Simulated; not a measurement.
{"formula": "Cu2InAlSe2S2", "space_group": "P1", "property": "lattice thermal conductivity", "of": {"temperature_K": 600}, "method": {"name": "the phonons' Boltzmann equation with three-phonon, four-phonon and isotope scattering, and wave-like tunnelling between branches, on forces from r²SCAN", "program": "The DFT code, phono3py 4.13 and FourPhonon 1.3, with our own scripts for the force constants", "known_error": "In our tests near 300 K, some in PBEsol, crystals that were too anharmonic for this method or had imaginary modes came out at 0.3 to 4 times the measured value."}, "notes": ["In and Al are ordered here on sites with like surroundings, over which a real sample may mix them at random. The conductivity is the ordered model's. Scattering by disorder is left out, so the disordered alloy's may be several times lower, above all where it mixes unlike masses.", "An element's sites are numbered in the order in which the structure lists them.", "Wavevectors q are in the reciprocal axes of the conventional cell.", "The remaining notes are on the crystal's structure and ground state.", "r²SCAN puts Cu's and Ag's filled d levels too high, so such a compound's gap is typically 0.6 to 1.1 eV too narrow, and can close."], "caution": "Some of these results are doubtful; see the notes after them.", "structure": {"cell": {"a": 5.549, "b": 5.551, "c": 6.771, "alpha": 114.16, "beta": 113.85, "gamma": 89.99}, "sites": [["Cu", "1a", 0, 0, 0], ["Cu", "1a", 0.2832, 0.7797, 0.4997], ["In", "1a", 0.7431, 0.2795, 0.4994], ["Al", "1a", 0.5016, 0.5426, 0.9993], ["Se", "1a", 0.1521, 0.1461, 0.7635], ["Se", "1a", 0.8877, 0.4157, 0.2354], ["S", "1a", 0.3633, 0.8808, 0.2343], ["S", "1a", 0.6178, 0.6704, 0.7644]], "relaxed_in": "r²SCAN", "starting_structure": "a calculated one from the Open Quantum Materials Database"}, "values": {"conductivity_W_per_m_K": null}, "ground_state": {"method": "r²SCAN", "program": "dft", "energy_above_hull_meV_per_atom": 42, "magnetic_order": "none"}, "notes_on_the_results": {"notes": ["The conductivity isn't settled, since in displacements as large as thermal motion's at 600 K the cubic forces are 30.2% of the harmonic ones, and we trust force constants of the lattice at rest only up to 30%. Its phonons' widths are on average 7.0% of their frequencies. The fitted force constants give no imaginary phonon.", "The solution itself came to 2.27 W/(m K), as a mean over directions. That and the figures below may be far off, and count as no values. In our tests, crystals that were too anharmonic mostly came out at 0.4 to 0.9 times their measured conductivities, but CuI at 4 times. The force constants were fitted to the forces in 296 randomly displaced supercells, with Born charges found by perturbation theory with r²SCAN.", "By direction, the solution came to 2.27 W/(m K) along a, 2.21 along b and 2.34 along c.", "The heat capacity is 1.90 MJ/(m³ K). In displacements as large as classical thermal motion's, the cubic forces are 30% of the harmonic ones. The strongest bonds set that figure, which says little of a loosely held atom. Over all the modes, most of which carry little heat, the phonons' widths are on average 7.0% of their frequencies, and would be 4.3% without four-phonon scattering. Four-phonon collisions make 23% of the scattering of those that carry the heat.", "Half of the heat is carried by phonons below 31 cm⁻¹, and nine tenths below 54, in a spectrum that reaches 441 and whose widest gap runs from 364 to 394. Half is carried by free paths of over 63 nm, in modes that hold 0.29% of the heat capacity. Half is carried by phonons that are faster than 2.4 km/s, and half by those that live longer than 23 ps. These medians follow whichever modes still carry the heat, so more scattering can raise them.", "By frequency, 26% of the heat is carried below 20 cm⁻¹, and from there, in steps of 10 cm⁻¹, the shares are 22, 20, 18, 8 and 2%, with 4% above 70. By branch, counted from the lowest at each wavevector, the first 6 carry 41, 33, 21, 1, 1 and 1%, and the other 18 together 3%.", "These are the 8 modes with the largest shares of the heat on this mesh of 1,521 wavevectors, each with its number of equivalent wavevectors, its frequency, speed and lifetime, and their joint share: branch 1 at q = (0, 1/13, 0), ×2, 11 cm⁻¹, 2.9 km/s, 150 ps, 3.0%; branch 1 at q = (1/13, 0, 0), ×2, 11 cm⁻¹, 2.6 km/s, 170 ps, 3.0%; branch 3 at q = (1/13, 0, 0), ×2, 25 cm⁻¹, 4.7 km/s, 46 ps, 2.6%; branch 3 at q = (0, 1/13, 0), ×2, 25 cm⁻¹, 4.7 km/s, 38 ps, 2.2%; branch 2 at q = (1/13, 1/13, −1/9), ×2, 19 cm⁻¹, 3.0 km/s, 82 ps, 2.0%; branch 2 at q = (1/13, 0, 0), ×2, 15 cm⁻¹, 2.9 km/s, 94 ps, 1.9%; branch 3 at q = (1/13, 0, −1/9), ×2, 31 cm⁻¹, 4.6 km/s, 30 ps, 1.9%; branch 3 at q = (0, 0, 1/9), ×2, 30 cm⁻¹, 4.3 km/s, 35 ps, 1.8%. The modes nearest Γ also stand for the longer waves that the mesh misses, so their shares, and those of the lowest frequencies, depend on the mesh. The four-phonon rates are sampled at random, so the lifetime and share of a mode that is scattered mostly that way can be far off.", "It would be 29% higher without four-phonon scattering, the same with one isotope of each element, and the same by relaxation times, which treat every collision as resisting the flow. Tunnelling between modes gives 7% of it, or 0.15 W/(m K), which is left out of the shares of the heat above. Our own correction for the longest sound waves, which phono3py's mesh samples poorly, gives 16% of the conductivity. In grains of 100 nm, whose walls scatter every phonon, it is 1.33 W/(m K), or 59% as much. That includes 0.15 W/(m K) of tunnelling, which was calculated again with the walls' scattering added to the modes' widths. Of the heat in those grains, tunnelling aside, half is carried below 39 cm⁻¹ and nine tenths below 62, and the lowest three branches carry 91%. With tunnelling, the conductivity within such a grain is 1.31 W/(m K) along a, 1.31 along b and 1.36 along c. Tunnelling isn't calculated again for the mean values without four-phonon scattering and with one isotope of each element, but is held at 0.15 W/(m K).", "By the fitted force constants, the lowest optical mode at Γ is 67 cm⁻¹, with 58% of its kinetic energy on Cu (38% on Cu1 and 19% on Cu2), 21% on Se (12% on Se1) and 15% on In; and the lowest mode of the waves that double the cell, at q = (1/2, 1/2, 0), is 52 cm⁻¹, with 32% of its kinetic energy on Cu (17% on Cu1 and 15% on Cu2), 32% on Se (17% on Se2 and 15% on Se1) and 31% on In. A mode can be low because its atoms are heavy, so these shares needn't show which atom is held most loosely.", "At 600 K its phonons are strongly damped. Heat then also shifts their frequencies, which is left out, and can change the value by a third or more.", "A separate calculation of its harmonic spectrum, by frozen waves, found no imaginary mode at its own wavevectors."]}, "run_times": {"this_property": ["Drawing of randomly displaced supercells: 3 s on 4 vCPUs (AMD EPYC).", "r²SCAN single point, 104 runs: from 9 s (40 atoms, 9 k-points) to 26 s (40 atoms, 24 k-points) on 16 vCPUs, summing to 22 min.", "r²SCAN single point, 196 runs: from 12 s (24 atoms, 9 k-points) to 33 s (32 atoms, 9 k-points) on 4 vCPUs (AMD EPYC), summing to 79 min.", "r²SCAN DFPT permittivity and Born charges with their ground state (8 atoms, 150 k-points, 800-point k-mesh for the density and further k-points of its own for the field's response): 3.6 min on 16 vCPUs (AMD EPYC).", "phono3py and FourPhonon, phonon Boltzmann transport with three-phonon scattering and randomly sampled four-phonon processes, after a fit of force constants to given forces (8 atoms, 1,521 three-phonon q-points): 17 min on 16 vCPUs (AMD EPYC).", "Together these used 17 vCPU-hours."]}}